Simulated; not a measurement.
{"formula": "FeOCl", "space_group": "Pmmn", "property": "relaxed structure and ground state", "method": {"name": "LAK", "program": "VASP 6.6.1", "in_general": "The crystal is relaxed with density functional theory in VASP, a plane-wave PAW code, using LAK, a meta-GGA functional, with spin. DFT starts from a learned potential's guess (PET-MAD or PET-OMat) where that lies near the starting structure, and from the starting structure too where the guess goes far. A few collinear magnetic orders are tried wherever a moment survives, and the relaxation keeps the starting symmetry unless such an order lowers it. All this is at 0 K, for perfectly ordered crystals, without zero-point energy, spin–orbit coupling, a Hubbard U or long-range dispersion forces. VASP gives the energies, forces and stresses, and our own optimiser moves the atoms and the cell, with the stress corrected for the finite cutoff."}, "values": {"volume_Å3_per_atom": 16.7, "density_g_per_cm3": 3.56, "formation_energy_eV_per_atom": -1.596, "band_gap_eV": 1.69, "least_direct_gap_eV": 1.77, "magnetic_order": "antiferromagnetic", "net_spin_moment_μB_per_formula_unit": 0.0, "largest_atomic_spin_moment_μB": 3.85}, "structure": {"origin_choice": 2, "cell": {"a": 3.362, "b": 3.753, "c": 7.938}, "sites": [["Fe", "2a", 0.25, 0.25, 0.1171], ["O", "2b", 0.25, 0.75, 0.0465], ["Cl", "2b", 0.25, 0.75, 0.669]], "relaxed_in": "LAK", "starting_structure": "a measured one from the Crystallography Open Database", "before_relaxation": {"space_group": "Pmmn", "origin_choice": 2, "cell": {"a": 3.302, "b": 3.78, "c": 7.917}, "sites": [["Fe", "2a", 0.25, 0.25, 0.1157], ["O", "2b", 0.25, 0.75, 0.0483], ["Cl", "2b", 0.25, 0.75, 0.67]]}}, "measured": ["Measured at an unlisted temperature: a = 3.302 Å, b = 3.780 Å and c = 7.917 Å (Lind, Acta Crystallographica B 26, 1058, 1970; COD 2106381). The relaxed volume is 1.4% larger. In the measured cell, the relaxed fractional coordinates put every atom within 0.02 Å of its measured place."], "notes_on_the_results": {"notes": ["Relaxed FeOCl: space group Pmmn, 6 atoms in the primitive cell, 16.70 Å³ per atom, 3.56 g/cm³", "Neighbours: Fe has 4 O (2 at 1.96 and 2 at 2.12 Å) and 2 Cl at 2.39 Å [FeO₄Cl₂ octahedron, angles 80 to 105°]. O has 4 Fe (2 at 1.96 and 2 at 2.12 Å). Cl has 2 Fe at 2.39 Å (89° apart). The shortest Fe–Fe distance is 3.13 Å.", "The strongest bonds, judged by their lengths, form layers, and the shortest contact between those is Cl–Cl at 3.68 Å.", "Formation energy: −1.596 eV per atom, from ferromagnetic bcc Fe (space group Im-3m), O₂ molecules and Cl₂ molecules.", "Magnetism: antiferromagnetic, with no net moment. Spins are opposed in half of the Fe–Fe pairs at 3.13 Å and in all at 3.36 Å. The spins form alternating (110) layers, 2.5 Å apart. The pairs that O bridges at over 140° are Fe–O–Fe at 3.75 Å (147°), all opposed. The moments within atomic spheres, whose radii are about 0.4 of each atom's shortest bond and so grow with it, are Fe ±3.85 μB.", "This is the lowest state found from nine collinear starts. On the structure relaxed from parallel spins, rougher runs with fewer k-points give the states these energies in meV per Fe, by the share of Fe–Fe pairs that are opposed: half at 3.13 Å, none at 3.32 Å, all at 3.85 Å and 1/3 at 6.65 Å, −129; this order (half at 3.13 Å, all at 3.32 Å, all at 3.85 Å and 1/3 at 6.65 Å), −127; 1/4 at 3.13 Å, half at 3.32 Å, half at 3.85 Å and 5/6 at 6.65 Å, −72; half at 3.13 Å, all at 3.32 Å, none at 3.85 Å and 1/3 at 6.65 Å, −22; parallel, 0. With each relaxed and with the full k-points, this state lies 141 meV per Fe below parallel spins. The list leaves out further states, from −15.1 up.", "This order strains the crystal by up to 0.6%, which is averaged out in the structure above.", "Band gap (LAK): 1.69 eV, indirect. The least direct gap is 1.77 eV. That is in the zone of the magnetic cell, which is twice as large as the crystal's primitive cell and folds its bands."]}, "run_times": {"this_calculation": ["VASP, LAK single point, 13 runs (light settings): from 70 s (6 atoms, 48 k-points) to 19 min (24 atoms, 16 k-points, spin-polarised) on 4 vCPUs (AMD EPYC), summing to 63 min.", "The learned potential PET-OMat, finite-difference Hessian to precondition DFT's relaxation, 6 runs: from 6 s to 9 s (both of those: 12 atoms) on 4 vCPUs (AMD EPYC), summing to 45 s.", "VASP, LAK relaxation (6 atoms, 48 k-points, spin-polarised, 6 steps): 16 min on 4 vCPUs (AMD EPYC).", "VASP, LAK relaxation, 5 runs (spin-polarised): from 7.9 min (6 atoms, 210 k-points, 3 steps) to 21 min (12 atoms, 32 k-points, 5 steps) on 16 vCPUs, summing to 82 min.", "VASP, LAK single point with band energies (12 atoms, 108 k-points, bands at 113 k-points, spin-polarised): 21 min on 16 vCPUs (AMD EPYC).", "Together these used 33 vCPU-hours."]}}